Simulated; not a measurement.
{"formula": "Pd2AuF11", "space_group": "Ibam", "property": "electric field gradients and quadrupole couplings", "method": {"name": "r²SCAN+rVV10", "program": "dft", "known_error": "These runs use's own PAW data, which differ from the ground state's."}, "notes": ["The gradients are for atoms at rest. Vzz is the tensor's principal value of largest size. A coupling is the size of eQVzz/h, for the isotope's tabulated quadrupole moment Q (Stone, IAEA, INDC(NDS)-0833, 2021). A site's number counts its element's sites in the structure's order.", "Spin–orbit coupling is left out, which can move the gradients at and beside Au. In our tests it moved some heavy elements' by next to nothing, and Bi's in Bi₂Se₃ by over half."], "caution": "The crystal's structure or ground state is in some doubt; see the notes after the results.", "structure": {"cell": {"a": 7.833, "b": 10.412, "c": 10.62}, "sites": [["Pd", "8j", 0.2214, 0.4044, 0], ["Au", "4a", 0, 0, 0.25], ["F", "4d", 0.5, 0, 0], ["F", "8j", 0.0676, 0.826, 0], ["F", "16k", 0.1461, 0.3016, 0.1307], ["F", "16k", 0.1891, 0.0243, 0.1312]], "relaxed_in": "r²SCAN+rVV10", "starting_structure": "a calculated one from the Alexandria database"}, "values": {"sites": {"Pd": {"Vzz_1e21_V_per_m2": null}, "Au": {"Vzz_1e21_V_per_m2": -27.2, "asymmetry": 0.44, "Vzz_axis": "along b", "isotope": "197Au", "quadrupole_coupling_size_MHz": 359, "highest_NQR_line_MHz": 185}, "F1": {"Vzz_1e21_V_per_m2": 25.9, "asymmetry": 0.0}, "F2": {"Vzz_1e21_V_per_m2": 30.0, "asymmetry": 0.02}, "F3": {"Vzz_1e21_V_per_m2": 31.5, "asymmetry": 0.02}, "F4": {"Vzz_1e21_V_per_m2": 22.0, "asymmetry": 0.66}}}, "ground_state": {"method": "r²SCAN+rVV10", "program": "dft", "energy_above_hull_meV_per_atom": 84, "magnetic_order": "none"}, "notes_on_the_results": {"notes": ["In 10²¹ V/m², Vzz comes out as −5.02 (asymmetry 0.57) at Pd. That isn't given as a value, since it's what is left of large parts that cancel, on which our codes have disagreed.", "By Löwdin's projections in the DFT code, Au's d orbitals hold 8.85 electrons, and dxy + dx²−y² − (dxz + dyz)/2 − dz² is −0.88, with z along the axis of Vzz. These counts move charge from anions to cations, so they compare only between sites with like neighbours, and to about 0.03 electron. A positive imbalance makes Vzz more positive, but uneven p orbitals, which aren't counted, often outweigh it.", "The gradient at Au is less sure than the known error says. Those of linear gold(I) were 11 to 38% too small, and those of square-planar gold(III) up to 1.9 mm/s off, most of all where the measured one is near zero.", "The remaining notes are on the crystal's structure and ground state.", "In our tests on compounds of Rh, Ir, Pd, Pt or Au with oxygen or a halogen, so narrow a gap in r²SCAN+rVV10 was typically 45 to 65% narrower than HSE06's, which may itself be too wide."]}, "run_times": {"this_property": ["r²SCAN+rVV10 single point with electric field gradients (28 atoms, 96 k-points): 58 s on 4 vCPUs (Intel Xeon).", "r²SCAN+rVV10 single point (28 atoms, 96 k-points): 15 s on 16 vCPUs (AMD EPYC).", "Together these used 7.9 vCPU-minutes."]}}